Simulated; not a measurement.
{"formula": "C22H32Na2O16", "space_group": "P-1", "property": "effective masses", "method": {"name": "r²SCAN+rVV10 without spin–orbit coupling or phonons, as the bare bands' conductivity masses, averaged over each edge's carriers at 300 K", "program": "The DFT code and BoltzTraP2 26.3.1"}, "notes": ["A carrier's mass is the harmonic mean over directions.", "The distance to the next band is the least at one k-point, among the states within 0.1 eV of the edge.", "A density-of-states mass gives the effective density of states at 300 K, and can lie under the conductivity mass where a band isn't parabolic.", "Values are capped at 50 mₑ. A heavier mass is only rough, and the interpolation's noise can make it far too light.", "Coordinates of k are in the reciprocal axes of the conventional cell.", "The remaining notes are on the crystal's structure and ground state.", "The gap in r²SCAN+rVV10 is typically 20 to 30% too narrow, by our tests."], "caution": "Some of these results are doubtful; see the notes after them.", "values": {"electron_mass_mₑ": 7.4, "electron_masses_by_direction_mₑ": {"along a": 2.6, "along b": "over 50", "normal to the ab plane": "over 50"}, "electron_density_of_states_mass_mₑ": 8.0, "effective_density_of_conduction_states_at_300_K_per_cm3": 5.7e+20, "conduction_bottom_at": "near k = (−0.5, 0.25, 0.22)", "distance_to_the_next_conduction_band_eV": 0.09, "hole_mass_mₑ": "over 50", "hole_masses_by_direction_mₑ": {"at 24° from [110]": 35, "at 4° from [1−10]": "over 50", "normal to the ab plane": "over 50"}, "hole_density_of_states_mass_mₑ": 16, "effective_density_of_valence_states_at_300_K_per_cm3": 1.5e+21, "valence_top_at": "zone-boundary point k = (0, 0, 0.5)", "distance_to_the_next_valence_band_eV": 0.17}, "structure": {"cell": {"a": 5.999, "b": 8.527, "c": 13.555, "alpha": 105.92, "beta": 100.03, "gamma": 91.2}, "sites": [["Na", "1a", 0, 0, 0], ["Na", "1d", 0.5, 0, 0], ["H", "2i", 0.0122, 0.6561, 0.3223], ["H", "2i", 0.0632, 0.437, 0.885], ["H", "2i", 0.1565, 0.7703, 0.8169], ["H", "2i", 0.1988, 0.7099, 0.9131], ["H", "2i", 0.2382, 0.5922, 0.0486], ["H", "2i", 0.2676, 0.8955, 0.7061], ["H", "2i", 0.2201, 0.3704, 0.5725], ["H", "2i", 0.3179, 0.1937, 0.7256], ["H", "2i", 0.2685, 0.305, 0.9767], ["H", "2i", 0.2709, 0.8608, 0.1429], ["H", "2i", 0.3172, 0.0543, 0.1883], ["H", "2i", 0.3023, 0.475, 0.8551], ["H", "2i", 0.3102, 0.2673, 0.0857], ["H", "2i", 0.3344, 0.6033, 0.1651], ["H", "2i", 0.3912, 0.8025, 0.3942], ["H", "2i", 0.4406, 0.1006, 0.4181], ["C", "2i", 0.0334, 0.787, 0.3332], ["C", "2i", 0.0891, 0.121, 0.3573], ["C", "2i", 0.1248, 0.9625, 0.6836], ["C", "2i", 0.1165, 0.2957, 0.3633], ["C", "2i", 0.1527, 0.1285, 0.6948], ["C", "2i", 0.2466, 0.8694, 0.3741], ["C", "2i", 0.2744, 0.0363, 0.3873], ["C", "2i", 0.322, 0.3955, 0.4326], ["C", "2i", 0.3433, 0.4256, 0.5401], ["C", "2i", 0.4664, 0.4306, 0.276], ["C", "2i", 0.481, 0.469, 0.3919], ["O", "2i", 0.0294, 0.6375, 0.6827], ["O", "2i", 0.1957, 0.8108, 0.8927], ["O", "2i", 0.2204, 0.4839, 0.9134], ["O", "2i", 0.2146, 0.6423, 0.1197], ["O", "2i", 0.2661, 0.2176, 0.0097], ["O", "2i", 0.2989, 0.9629, 0.126], ["O", "2i", 0.3759, 0.2939, 0.2209], ["O", "2i", 0.4556, 0.4588, 0.7576]], "relaxed_in": "r²SCAN+rVV10", "starting_structure": "a measured one from the Crystallography Open Database"}, "ground_state": {"method": "r²SCAN+rVV10", "program": "dft", "energy_above_hull_meV_per_atom": 117, "magnetic_order": "none"}, "notes_on_the_results": {"notes": ["Electrons, whose edge lies at a point near k = (−0.5, 0.25, 0.22): 2.59 mₑ along a, 50 along b and 990 normal to the ab plane, with a harmonic mean of 7.37. Their density-of-states mass, with all bands and valleys, is 8.02 mₑ. At the edge's own wavevector, the next band lies 0.24 eV higher. Among the states within 0.1 eV of the edge, that vertical distance falls to about 0.09 eV.", "Holes, whose edge lies at the zone-boundary point k = (0, 0, 0.5): 34.6 mₑ at 24° from [110], 120 at 4° from [1−10] and 2000 normal to the ab plane, with a harmonic mean of 79. Their density-of-states mass, with all bands and valleys, is 15.5 mₑ. At the edge's own wavevector, the next band lies 0.23 eV lower. Among the states within 0.1 eV of the edge, that vertical distance falls to about 0.17 eV.", "HSE06 puts the conduction bottom at zone-boundary point k = (0.5, 0, 0), so the electrons' masses may differ from these.", "The remaining notes are on the crystal's structure and ground state.", "Its volume ends 7% smaller than in the measured structure from which it began. The calculation leaves out thermal and zero-point expansion."], "on_the_method": {"known_error": "We have no test on bands as narrow as its electrons' and holes', whose masses depend strongly on the functional, and whose real carriers often hop as small polarons."}}, "run_times": {"this_property": ["r²SCAN+rVV10 single point with band energies, 5 runs (72 atoms, 20 k-points): from 11 s (bands at 1 k-point) to 64 s (bands at 320 k-points) on 16 vCPUs (AMD EPYC), summing to 3.3 min.", "BoltzTraP2, band interpolation and Boltzmann transport (72 atoms, 7 bands, 289 irreducible k-points): 4 s on 4 vCPUs (AMD EPYC).", "Together these used 53 vCPU-minutes."]}}